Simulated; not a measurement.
{"formula": "CaYCuTe2S", "space_group": "Cmcm", "property": "spin–orbit splittings at the band edges", "method": {"name": "r²SCAN with spin–orbit coupling", "program": "dft", "known_error": "In our tests on 11 semiconductors with no atom heavier than tellurium, r²SCAN's split-off energies were typically 5% under the measured ones (in Carrier and Wei, arXiv:cond-mat/0403409), while its gaps are usually too narrow, and its spin splittings have had only one test against measurement (Sakano et al., arXiv:1205.3005)."}, "notes": ["The bands, and so the gap, were made self-consistent with spin–orbit coupling, with no atom moved.", "The crystal has an inversion, which with time reversal keeps every level twofold, so no band's spins are split.", "Coordinates of k are in the reciprocal axes of the conventional cell.", "The remaining notes are on the crystal's structure and ground state.", "r²SCAN puts Cu's and Ag's filled d levels too high, so such a compound's gap is typically 0.6 to 1.1 eV too narrow, and can close.", "With spin–orbit coupling a gap in r²SCAN is usually too narrow, so it needn't be nearer the real one than the gap without."], "values": {"r²SCAN_gap_without_the_coupling_eV": 0.8, "r²SCAN_gap_with_the_coupling_eV": 0.64, "valence_top_at": "Γ", "conduction_bottom_at": "zone-boundary point k = (0, 1, 0)", "valence_spin_splitting_meV": 0, "valence_spin_splitting_coefficient_α_eV_Å": 0, "conduction_spin_splitting_meV": 0, "conduction_spin_splitting_coefficient_α_eV_Å": 0}, "structure": {"cell": {"a": 4.145, "b": 13.995, "c": 10.439}, "sites": [["Ca", "4c", 0, 0.28, 0.25], ["Y", "4a", 0, 0, 0], ["Cu", "4c", 0, 0.518, 0.25], ["Te", "8f", 0, 0.3506, 0.5695], ["S", "4c", 0, 0.9287, 0.25]], "relaxed_in": "r²SCAN", "starting_structure": "a calculated one from the Open Quantum Materials Database"}, "ground_state": {"method": "r²SCAN", "program": "dft", "energy_above_hull_meV_per_atom": 67, "magnetic_order": "none"}, "notes_on_the_results": {"notes": ["Without the coupling, neither edge is a threefold level that lies clear of the other bands, so no split-off energy is given."]}, "run_times": {"this_property": ["r²SCAN+SOC single point with band energies (12 atoms, 81 k-points, with a search for the band edges over many further k-points): 19 s on 16 vCPUs (AMD EPYC)."]}}